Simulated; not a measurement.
{"formula": "Ag2ZrBr6", "space_group": "R-3", "property": "spin–orbit splittings at the band edges", "method": {"name": "r²SCAN with spin–orbit coupling", "program": "dft", "known_error": "In our tests on 11 semiconductors with no atom heavier than tellurium, r²SCAN's split-off energies were typically 5% under the measured ones (in Carrier and Wei, arXiv:cond-mat/0403409), while its gaps are usually too narrow, and its spin splittings have had only one test against measurement (Sakano et al., arXiv:1205.3005)."}, "notes": ["The bands, and so the gap, were made self-consistent with spin–orbit coupling, with no atom moved.", "The crystal has an inversion, which with time reversal keeps every level twofold, so no band's spins are split.", "Coordinates of k are in the reciprocal axes of the conventional cell.", "The remaining notes are on the crystal's structure and ground state.", "r²SCAN+rVV10 puts Cu's and Ag's filled d levels too high, so such a compound's gap is typically 1 to 2 eV too narrow, and can close."], "structure": {"cell": {"a": 6.901, "c": 18.533}, "sites": [["Ag", "6c", 0, 0, 0.3193], ["Zr", "3a", 0, 0, 0], ["Br", "18f", 0.0181, 0.3177, 0.0845]], "relaxed_in": "r²SCAN+rVV10", "starting_structure": "a calculated one, made by putting other elements into a structure from the Materials Project or the Crystallography Open Database and relaxing it with the learned potential PET-OMat"}, "values": {"r²SCAN_gap_without_the_coupling_eV": 2.07, "r²SCAN_gap_with_the_coupling_eV": 2.05, "valence_top_at": "near k = (0.17, 0.14, 0.49)", "conduction_bottom_at": "zone-boundary point k = (0.5, 0, 0.5)", "valence_spin_splitting_meV": 0, "valence_spin_splitting_coefficient_α_eV_Å": 0, "conduction_spin_splitting_meV": 0, "conduction_spin_splitting_coefficient_α_eV_Å": 0}, "ground_state": {"method": "r²SCAN+rVV10", "program": "dft", "energy_above_hull_meV_per_atom": 6, "magnetic_order": "none"}, "notes_on_the_results": {"notes": ["Without the coupling, neither edge is a threefold level that lies clear of the other bands, so no split-off energy is given."]}, "run_times": {"this_property": ["r²SCAN single point, 2 runs (9 atoms): 6 s (50 k-points) and 12 s (196 k-points) on 4 vCPUs (AMD EPYC).", "r²SCAN single point with band energies, 5 runs (9 atoms, 50 k-points): from 6 s (bands at 7 k-points) to 11 s (bands at 41 k-points) on 4 vCPUs (AMD EPYC), summing to 39 s.", "r²SCAN+SOC single point with band energies (9 atoms, 50 k-points, with a search for the band edges over many further k-points): 7 s on 16 vCPUs (AMD EPYC).", "Together these used 5.7 vCPU-minutes."]}}